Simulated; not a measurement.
{"formula": "BaNi2Al3", "space_group": "Cmcm", "property": "plasma frequency and Fermi velocity", "method": {"name": "r²SCAN", "program": "The DFT code and BoltzTraP2 26.3.1", "known_error": "In our tests on 28 metals, its plasma frequencies missed the measured ones by 13% in the median and were mostly too high, most of all in the magnets Fe and FeSn, at 1.7 and 2.6 times the measured."}, "notes": ["BoltzTraP2 interpolated the bands from 173 irreducible k-points. The sums over the Fermi surface are at 300 K, without spin–orbit coupling. The plasma frequency is Drude's, unscreened. All electrons are taken to have one mean free path λ, which isn't calculated. Correlations that make electrons heavier are left out."], "structure": {"cell": {"a": 10.835, "b": 7.718, "c": 5.165}, "sites": [["Ba", "4c", 0, 0.14, 0.25], ["Ni", "8e", 0.3108, 0, 0], ["Al", "4c", 0, 0.5701, 0.25], ["Al", "8g", 0.2088, 0.7728, 0.25]], "relaxed_in": "r²SCAN", "starting_structure": "a calculated one from the Alexandria database"}, "values": {"plasma_frequency_eV": 2.75, "rms_fermi_velocity_1e5_m_per_s": 3.39, "resistivity_times_mean_free_path_1e-16_ohm_m2": 24.1, "lowest_plasma_frequency_eV": 2.57, "highest_plasma_frequency_eV": 2.97, "resistivity_times_mean_free_path_along_best_axis_1e-16_ohm_m2": 19.1, "resistivity_times_mean_free_path_along_worst_axis_1e-16_ohm_m2": 28.1}, "ground_state": {"method": "r²SCAN", "program": "dft", "energy_above_hull_meV_per_atom": 42, "magnetic_order": "none"}, "notes_on_the_results": {"notes": ["The plasma frequency is 2.97 eV along c, 2.70 along a and 2.57 along b, with a root mean square of 2.75. On their own k-mesh, these sums have 0.45 states per eV and atom at the Fermi level.", "The resistivity times λ is 19.1 × 10⁻¹⁶ Ω m² along c, 27.4 along b and 28.1 along a, with a harmonic mean of 24.1."]}, "run_times": {"this_property": ["r²SCAN single point with band energies, 3 runs (12 atoms, 200 k-points): from 10 s (bands at 173 k-points) to 15 s (bands at 320 k-points) on 16 vCPUs (AMD EPYC), summing to 36 s.", "BoltzTraP2, band interpolation and Boltzmann transport, 2 runs (12 atoms): 2 s (5 bands, 75 irreducible k-points) and 3 s (6 bands, 173 irreducible k-points) on 4 vCPUs (AMD EPYC).", "Together these used 9.9 vCPU-minutes."]}}